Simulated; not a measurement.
{"step": "CH2NC(CH3)NC* → CHNC(CH3)NC* + H*", "face": "Ni(111)", "about": "Part of a network of reactions for the thermal atomic layer deposition of Ni on itself. The slab was cut from the crystal at rev-vdW-DF2's lattice (a = 3.497 Å), and is 6.1 Å thick, with its lowest 50% of atoms held. It's a magnet in rev-vdW-DF2, with up to 0.7 μB on an atom, and the learned potentials that proposed its structures take no spin. In rev-vdW-DF2's tests of this slab with Cl, CO and an adatom, a finer k-mesh than the energies' moved an energy of adsorption by up to 0.01 eV (0.8%), a wider cell (where the site was the same) by 0.007 eV (0.4%), and more held layers by 0.01 eV (0.6%), where the percentages are of those energies' mean size. r²SCAN+rVV10 makes the clean slab a stronger magnet than rev-vdW-DF2 does (0.81 μB an atom against 0.65), and can stand apart on it: counted from CH₄ and H₂, it puts a C atom 0.48 eV higher, against at most 0.13 on the pure metals without spin.", "method": "Plane-wave PAW DFT in our DFT code. rev-vdW-DF2 made the structures and vibrations, from starts that learned potentials proposed, and r²SCAN+rVV10, optB88-vdW and RPBE are single points on those structures. optB88-vdW is close kin to rev-vdW-DF2, so their agreement shows little, and RPBE has no dispersion, so it binds large fragments too weakly. A star marks what is adsorbed. Each fragment is alone in its cell on a clean face, where a film that grows is crowded and rough. Energies are electronic, with no zero-point energy unless they say so. The slab is Ni64, with its lowest 32 atoms held, in a cell of 0.85 nm² by 25 Å, with a dipole correction. Its k-mesh is 2×2 shifted for structures and 3×3 shifted for energies, which are extrapolated from a Gaussian smearing of 0.2 eV. Each energy had a search for lower electronic states. rev-vdW-DF2's also tested for a magnet, and the other methods have spin only where it found one. Wavenumbers are with the slab held still, so by the reduced mass the stretch of a bond to one of its atoms is too low, by up to about half where that atom is much the lighter. Reactants and products are each at their lowest found, and apart, from runs that aren't among those timed here. Atoms count as bonded within 1.22 times the sum of their covalent radii plus 0.1 Å, and hollows of different stacking aren't told apart.", "search": "The learned potential PET-MAD began 18 scans and 40 guesses with the bonds half made, and refined the lowest, which it also tried at 24 other places. Another learned potential climbed from 32 copies of the lowest tops. DFT tried 3 of the lowest paths, and a lower one may exist. Moves between sites and conformers are taken to be faster than the step. One calculator jumped between all these structures, which is the likely cause of any warning on its trajectory's energy.", "known_errors": ["Against 15 barriers of small molecules on Ru, Rh, Ir and NiAl, derived from measurements (three are those of functionals that match molecular beams, one of them RPBE), the mean absolute error was 0.41 eV (46% of the mean size) in rev-vdW-DF2, 0.50 (55%) in r²SCAN+rVV10, 0.35 (39%) in optB88-vdW and 0.16 (18%) in RPBE. On average rev-vdW-DF2 put the 7 from the gas 0.56 eV (77%) too low, the 5 splittings on the surface 0.29 eV (31%) too low and the 3 recombinations 0.28 eV (22%) too high. In rev-vdW-DF2, 29 differences between them of over 0.2 eV (0.87 on average) were 58% off, and 86% had the right sign. So rev-vdW-DF2 missed our pass mark (0.2 eV and 25%, with differences under 50% off and 85% right in sign). RPBE met it. Trends between faces are barely tested. No measured case had a halogen, a precursor or a large ligand, or was on Mo or a silicide.", "A random 162 steps were searched again on PET-MAD alone, about three times as hard and from another seed. In rev-vdW-DF2 its top was over 0.1 eV lower (about 14% of a typical barrier) in 24, and that much higher in 11. Only 10 of the lower ones were converged saddles that lead to the products, and those were at most 0.5 eV lower.", "As a test of the program alone, VASP made r²SCAN+rVV10 single points on the same structures for 1099 steps of smaller fragments without spin. Its barriers differed from our DFT code's by a mean 0.004 eV (0.6% of their mean size), and by at most 0.03."], "outcome": "The top is a saddle that was converged on DFT's forces, with a negative curvature along its mode. DFT relaxations from its two sides gave the structures before and after it. Those could stop at 0.05 eV/Å, so either may be a shelf and no true minimum.", "top_above_the_reactants_eV": {"rev-vdW-DF2": 0.5, "r²SCAN+rVV10": 0.44, "optB88-vdW": 0.62, "RPBE": 0.67, "range": "0.23 eV, 41% of their mean size (0.18 eV without RPBE)"}, "reaction_energy_eV": {"rev-vdW-DF2": -0.18, "r²SCAN+rVV10": -0.24, "optB88-vdW": -0.07, "RPBE": -0.06, "range": "0.18 eV, 131% of their mean size (0.17 eV without RPBE)", "signs": "agree"}, "rates": {"about": "By transition-state theory, at kT/h over the highest in free energy of the top and the two sides, with no tunnelling, diffusion or count of equivalent paths. Where two fragments meet, a constant is per site, and is to be multiplied by both coverages. The adsorbate's atoms vibrate harmonically on a rigid slab, with imaginary modes and those under 50 cm⁻¹ raised to that, which understates the entropy of what is loosely bound.", "°C": [200, 300, 400], "forward": {"rev-vdW-DF2_zero_point_change_to_the_top_eV": -0.15, "rev-vdW-DF2_prefactor_over_the_top_at_300_°C_per_s": "6.8e+12", "log10_rate_constant_per_s": {"rev-vdW-DF2": [9.0, 9.7, 10.2], "r²SCAN+rVV10": [9.7, 10.3, 10.7], "optB88-vdW": [7.7, 8.7, 9.4], "RPBE": [7.2, 8.3, 9.0], "range": [2.5, 2.0, 1.7], "range_without_RPBE": [2.0, 1.6, 1.3]}}, "backward": {"rev-vdW-DF2_zero_point_change_to_the_top_eV": -0.04, "rev-vdW-DF2_prefactor_over_the_top_at_300_°C_per_s": "1.3e+13", "log10_rate_constant_per_s": {"rev-vdW-DF2": [6.2, 7.4, 8.3], "r²SCAN+rVV10": [6.3, 7.5, 8.4], "optB88-vdW": [6.1, 7.4, 8.3], "RPBE": [5.7, 7.0, 8.0], "range": [0.6, 0.5, 0.4], "range_without_RPBE": [0.2, 0.1, 0.1]}}}, "in_rev-vdW-DF2": {"apart": {"CH2NC(CH3)NC*": "C to 3 Ni; N to 1 Ni; C to 1 Ni", "CHNC(CH3)NC*": "C to 3 Ni; N to 1 Ni; C to 2 Ni", "H*": "H to 3 Ni"}, "along_the_path": {"before": {"eV_against_the_top_on_the_structures_mesh": -0.41, "parting_C9–H10_Å": 1.14, "bonded": "C to 3 Ni; N to 1 Ni; C to 2 Ni"}, "top": {"eV_against_the_top_on_the_structures_mesh": 0.0, "parting_C9–H10_Å": 1.64, "bonded": "C to 3 Ni; N to 2 Ni; C to 2 Ni; H to 1 Ni"}, "after": {"eV_against_the_top_on_the_structures_mesh": -0.6, "parting_C9–H10_Å": 2.71, "bonded": "C to 3 Ni; N to 1 Ni; C to 2 Ni; H to 3 Ni"}}, "at_the_top": {"bonds_to_the_slab_Å": {"C1–Ni(s)": [1.87, 1.89, 1.91], "N8–Ni(s)": [1.9, 2.27], "C9–Ni(s)": [1.91, 2.01], "H10–Ni(s)": [1.51]}, "own_bonds_Å": {"C1–N2": 1.3, "N2–C3": 1.33, "C3–C4": 1.49, "C3–N8": 1.37, "N8–C9": 1.38}, "bader_charge_e": -0.8, "bader_charges_e": {"C1": 0.2, "N2": -1.21, "C3": 0.99, "C4": 0.04, "N8": -1.13, "C9": 0.19}, "work_function_eV": {"clean": 5.33, "with_it": 4.36}, "d_band_centre_of_the_bonded_atoms_when_clean_eV": -1.46, "moment_of_the_cell_μB": {"clean": 41.45, "with_it": 39.01}, "largest_move_of_a_slab_atom_Å": 0.21, "wavenumbers_cm-1": "861i 68 111 149 170 230 253 284 304 413 444 482 528 536 611 637 810 853 971 1003 1156 1186 1221 1312 1358 1404 1427 1439 1805 2931 2991 2995 3064", "structure_Å": "C1 0.00 0.00 1.27; N2 -0.30 -0.45 2.46; C3 -1.12 -1.45 2.71; C4 -1.25 -2.01 4.09; H5 -0.77 -1.32 4.80; H6 -2.30 -2.16 4.37; H7 -0.74 -2.99 4.16; N8 -1.84 -2.02 1.68; C9 -2.41 -3.27 1.62; H10 -4.04 -3.13 1.52; H11 -2.34 -3.93 2.50; Ni(s) 0.22 -1.31 -0.07; Ni(s) -1.09 0.90 0.04; Ni(s) 1.36 0.82 0.21; Ni(s) -2.31 -1.24 0.01; Ni(s) -1.10 -3.48 0.11; Ni(s) -3.58 -3.45 0.12"}}, "run_times": ["a search for a fragment's poses with the learned potential PET-MAD (75 atoms): 653 s on 16 vCPUs (AMD EPYC).", "a search for a step's saddles with the learned potential PET-MAD (75 atoms): 880 s on 16 vCPUs (Intel Xeon).", "rev-vdW-DF2 search for a saddle and its ends in our DFT code, with the learned potential PET-MAD choosing the steps (75 atoms): 1,738 s on 16 vCPUs (AMD EPYC).", "rev-vdW-DF2 relaxation of a slab in our DFT code (64 atoms): 78 s on 16 vCPUs (AMD EPYC).", "rev-vdW-DF2 single point on a slab in our DFT code, with a search for lower electronic states, 3 runs (64 to 75 atoms): 123 to 325 s each on 16 vCPUs (AMD EPYC, Intel Xeon).", "r²SCAN+rVV10 single point on a slab in our DFT code, with a search for lower electronic states, 2 runs (64 to 75 atoms): 465 to 859 s each on 16 vCPUs (AMD EPYC).", "optB88-vdW single point on a slab in our DFT code, with a search for lower electronic states, 2 runs (64 to 75 atoms): 369 to 463 s each on 16 vCPUs (Intel Xeon).", "RPBE single point on a slab in our DFT code, with a search for lower electronic states, 2 runs (64 to 75 atoms): 187 to 273 s each on 16 vCPUs (Intel Xeon).", "searches for saddles and their ends with a learned potential, and not DFT (75 atoms): 15 s on one shared H100.", "rev-vdW-DF2 force constants of an adsorbate by finite differences in our DFT code, 2 runs (75 atoms): 630 to 1,509 s each on 16 vCPUs (AMD EPYC, Intel Xeon)."]}